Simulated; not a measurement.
{"formula": "KScO2", "space_group": "R-3m", "property": "point defect", "of": {"defect": "K on Sc's site"}, "method": {"name": "HSE06 supercell at one k-point, with the atoms held where r²SCAN left them after a search in PBEsol, and corrected for its size", "program": "VASP 6.6.1, with our DFT code for the band gap and the permittivities, and pydefect 0.10.1 for the correction", "known_error": "This sort of defect wasn't checked systematically, but donors' levels deeper than 0.1 eV were 0.3 eV from measured ones on average, and anion vacancies' 0.5 eV; it binds localised holes less deeply than our study in r²SCAN, by up to 2 eV in the widest gaps."}, "notes": ["Charges from 0 to −2 were calculated, in a supercell of 64 atoms whose images lie 9.6 Å apart. There, at one mean-value k-point, away from Γ, VASP relaxed eight defect structures with PBEsol, and then, with r²SCAN, the best at each charge that the defect held. A relaxation stops, often at its first step in the second functional, once it is predicted to gain under 4 meV more in the first or 8 meV in the second, and that gain is counted. One that runs out of steps may have up to 50 meV left. The size correction (after Kumagai and Oba) uses a static permittivity of 8.4 to 19.0 by axis.", "Only the nearest neighbours are listed, so longer bonds may be left out.", "The remaining notes are on the crystal's structure and ground state.", "The gap in r²SCAN is typically 20 to 30% too narrow, by our tests."], "caution": "Some of these results are doubtful; see the notes after them.", "structure": {"cell": {"a": 3.213, "c": 18.314}, "sites": [["K", "3a", 0, 0, 0], ["Sc", "3b", 0, 0, 0.5], ["O", "6c", 0, 0, 0.226]], "relaxed_in": "r²SCAN", "starting_structure": "a calculated one from the Materials Project"}, "values": {"host_band_gap_eV": 5.36, "stable_charges": [0, -1, -2], "further_charges_may_be_stable": true, "transition_levels": [{"charges": "0/-1", "above_valence_band_eV": null, "below_conduction_band_eV": null}, {"charges": "-1/-2", "above_valence_band_eV": 1.24, "below_conduction_band_eV": 4.12}]}, "ground_state": {"method": "r²SCAN", "program": "our DFT code", "energy_above_hull_meV_per_atom": 0, "magnetic_order": "none"}, "notes_on_the_results": {"notes": ["VASP then ran HSE06 on three of the defect's structures and on the perfect cell, with the atoms held. Those are the states that were stable in r²SCAN or might become so, and the hybrid hasn't tested any other charge. The valence-band top is the perfect cell's highest level, moved by r²SCAN's step from its k-point to the true top, and the gap of 5.4 eV is HSE06's by our DFT code.", "As the Fermi level rises through the gap, the defect's charge goes from 0 to −1, then −2. (0/−1) isn't settled: at a charge of 0, a further hole may well be held like the one before it, but this method can't show by how much. (−1/−2) lies 1.24 eV above the valence-band top and 4.12 eV below the conduction-band bottom. It isn't known whether the defect can turn positive.", "Counting from the valence-band top, the study from r²SCAN's energies, in the same gap, has (0/−1) not settled; (−1/−2) at 1.70 eV. That study's energy at a charge of −1 isn't plain r²SCAN's, whose self-interaction tends to spread a carrier. The trapped hole's energy is taken from its orbital, as calculated in the same structure without that carrier.", "At a charge of −2, it has 6 O at 2.44 Å, where Sc had 6 O at 2.15 Å. At a charge of −1, with one unpaired electron and 73% of the atoms' spin on one O, it has 6 O at 2.40 to 2.47 Å, where Sc had 6 O at 2.15 Å.", "With self-interaction taken out, the study in r²SCAN traps a hole 1.70 eV from the valence-band top, at a charge of −1. Methods can differ by half an eV or more on such a carrier, even on one structure.", "HSE06 often makes so wide a gap too narrow, by a few tenths of an eV or, in the widest, by over 2 eV, so levels may lie further from one edge or both than is given, and one just inside the true gap may be missed."]}, "run_times": {"this_property": ["Our DFT code, r²SCAN single point (4 atoms, 196 k-points): 2 s on 4 vCPUs (AMD EPYC).", "Our DFT code, HSE06 single point with band energies (4 atoms, 100 k-points, bands at 4 k-points): 77 s on 16 vCPUs (Intel Xeon).", "Our DFT code, r²SCAN single point with band energies (4 atoms, 432 k-points, bands at 4 k-points): 4 s on 4 vCPUs (AMD EPYC).", "Our DFT code, r²SCAN DFPT Γ-point phonons, permittivity and Born charges with their ground state (4 atoms, 196 k-points, further k-points of its own for the field's response): 13 s on 4 vCPUs (AMD EPYC).", "pydefect, finite-size charge corrections, 14 runs: 2 to 6 s each on 4 vCPUs (AMD EPYC), summing to 39 s.", "Its runs, timed or not, include those on the perfect crystal, and the semilocal search for the defect's structures."]}}